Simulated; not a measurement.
{"formula": "C8H19NO8", "space_group": "P-1", "property": "spin–orbit splittings at the band edges", "method": {"name": "r²SCAN with spin–orbit coupling", "program": "dft", "known_error": "In our tests on 11 semiconductors with no atom heavier than tellurium, r²SCAN's split-off energies were typically 5% under the measured ones (in Carrier and Wei, arXiv:cond-mat/0403409), while its gaps are usually too narrow, and its spin splittings have had only one test against measurement (Sakano et al., arXiv:1205.3005)."}, "notes": ["The bands, and so the gap, were made self-consistent with spin–orbit coupling, with no atom moved.", "The crystal has an inversion, which with time reversal keeps every level twofold, so no band's spins are split.", "Coordinates of k are in the reciprocal axes of the conventional cell.", "The remaining notes are on the crystal's structure and ground state.", "In a crystal of molecules, the gap in r²SCAN+rVV10 was typically 35 to 45% narrower than by G₀W₀ in our tests."], "structure": {"cell": {"a": 7.238, "b": 7.183, "c": 11.316, "alpha": 106.04, "beta": 100.61, "gamma": 93.93}, "sites": [["C", "2i", 0.0321, 0.0999, 0.3868], ["C", "2i", 0.0602, 0.5222, 0.8437], ["C", "2i", 0.2412, 0.0838, 0.3868], ["C", "2i", 0.2461, 0.6283, 0.9306], ["C", "2i", 0.2582, 0.977, 0.2527], ["C", "2i", 0.3134, 0.512, 0.7268], ["C", "2i", 0.3955, 0.5318, 0.8636], ["C", "2i", 0.4641, 0.9833, 0.2425], ["H", "2i", 0.0237, 0.386, 0.8637], ["H", "2i", 0.0582, 0.3923, 0.1553], ["H", "2i", 0.033, 0.5442, 0.6586], ["H", "2i", 0.06, 0.3202, 0.671], ["H", "2i", 0.0795, 0.0705, 0.9092], ["H", "2i", 0.2019, 0.6788, 0.4929], ["H", "2i", 0.2058, 0.8222, 0.2346], ["H", "2i", 0.2134, 0.0771, 0.1007], ["H", "2i", 0.2566, 0.6106, 0.0241], ["H", "2i", 0.2592, 0.7838, 0.9391], ["H", "2i", 0.2968, 0.0839, 0.9177], ["H", "2i", 0.2882, 0.3748, 0.4208], ["H", "2i", 0.2903, -0.0067, 0.4465], ["H", "2i", 0.2847, 0.051, 0.6678], ["H", "2i", 0.337, 0.65, 0.7063], ["H", "2i", 0.361, 0.3972, 0.6584], ["H", "2i", 0.4086, 0.6785, 0.4738], ["H", "2i", 0.407, 0.3878, 0.8772], ["H", "2i", 0.4652, 0.3817, 0.1043], ["O", "2i", 0.0182, 0.7344, 0.5774], ["O", "2i", 0.0778, 0.06, 0.6519], ["O", "2i", 0.1498, 0.0583, 0.1677], ["O", "2i", 0.2008, 0.1415, 0.9614], ["O", "2i", 0.2773, 0.6281, 0.4303], ["O", "2i", 0.3562, 0.2651, 0.4331], ["O", "2i", 0.4283, 0.0606, 0.6655], ["O", "2i", 0.4833, 0.9777, 0.8456], ["N", "2i", 0.1026, 0.4673, 0.7134]], "relaxed_in": "r²SCAN+rVV10", "starting_structure": "a measured one from the Crystallography Open Database"}, "values": {"r²SCAN_gap_without_the_coupling_eV": 5.22, "r²SCAN_gap_with_the_coupling_eV": 5.23, "valence_top_at": "near k = (0.24, −0.03, 0.03)", "conduction_bottom_at": "zone-boundary point k = (0.5, 0.5, −0.5)", "valence_spin_splitting_meV": 0, "valence_spin_splitting_coefficient_α_eV_Å": 0, "conduction_spin_splitting_meV": 0, "conduction_spin_splitting_coefficient_α_eV_Å": 0}, "ground_state": {"method": "r²SCAN+rVV10", "program": "dft", "energy_above_hull_meV_per_atom": 118, "magnetic_order": "none"}, "notes_on_the_results": {"notes": ["Without the coupling, neither edge is a threefold level that lies clear of the other bands, so no split-off energy is given."]}, "run_times": {"this_property": ["r²SCAN single point, 2 runs (72 atoms): 7 s (24 k-points) and 40 s (90 k-points) on 16 vCPUs (AMD EPYC).", "r²SCAN single point with band energies, 2 runs (72 atoms, 24 k-points): 25 s (bands at 108 k-points) and 29 s (bands at 38 k-points) on 16 vCPUs.", "r²SCAN+SOC single point with band energies (72 atoms, 24 k-points, with a search for the band edges over many further k-points): 23 s on 16 vCPUs (AMD EPYC).", "Together these used 33 vCPU-minutes."]}}